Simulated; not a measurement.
{"formula": "Pd5SbSe", "space_group": "P4/mmm", "property": "relaxed structure and formation energy", "method": {"name": "r²SCAN", "program": "dft", "known_error": "On compounds other than oxides and halides in our tests, it missed measured formation enthalpies by 0.06 eV per atom and volumes by 1.6% on average. Its competing phases and elements may have used any of our builds. Put on one zero, their energies agreed within 0.13 meV per atom in nine of ten, but about one magnetic run in fifty ended in another state."}, "notes": ["A learned potential took the relaxation's first steps, and DFT finished it. No distortion of lower symmetry was looked for, except any that an order of spins or orbitals brings, so the crystal may be unstable against one.", "The values with spin–orbit coupling rest on a further run, with no atom moved. All the others leave it out.", "The hull is built from a list of measured and predicted phases of these elements, in the same method. Most of those were relaxed by a learned potential and then loosely by DFT, which in a few left the potential's cell as it was.", "In our tests the cohesive energies of 22 transition metals missed by 0.4 eV per atom on average, and a compound carries its elements' errors in proportion.", "The states at the Fermi level are averaged over about 0.1 eV.", "A label such as Pd1 counts that element's sites, in the structure's order.", "The formation energy is relative to fcc Pd (ferromagnetic in r²SCAN, unlike the real metal; the moments lower that metal by about 10 meV per Pd atom), rhombohedral Sb and trigonal Se.", "Our list of phases has no other structure of this formula, so none was compared."], "values": {"formation_energy_eV_per_atom": -0.29, "energy_above_hull_meV_per_atom": 79, "cohesive_energy_eV_per_atom": 3.94, "band_gap_eV": 0.0, "states_at_fermi_level_per_eV_per_atom": 0.66, "unenhanced_sommerfeld_coefficient_mJ_per_K2_per_mol_of_atoms": 1.56, "density_g_per_cm3": 10.31, "volume_Å3_per_atom": 16.86, "magnetic_order": "none", "formation_energy_with_spin_orbit_eV_per_atom": -0.282, "band_gap_with_spin_orbit_eV": 0.0, "states_at_fermi_level_with_spin_orbit_per_eV_per_atom": 0.66, "dimensions_of_bonding": 3, "is_polar": false, "nearest_neighbours_Å": {"Pd–Se": 2.58, "Pd–Pd": 2.81, "Pd–Sb": 2.81}, "neighbours": {"Pd1": "8 Pd at 2.81 Å and 4 Sb at 2.93 Å [cuboctahedron]", "Pd2": "2 Se at 2.58 Å, 7 Pd (2 at 2.81, 4 at 2.93 and 1 at 3.06 Å) and 2 Sb at 2.81 Å", "Sb": "12 Pd (8 at 2.81 and 4 at 2.93 Å) [cuboctahedron]", "Se": "8 Pd at 2.58 Å [SePd₈ cube]"}, "lowest_mixture_of_other_formulas": [{"formula": "Pd5Sb", "space_group": "C2/m", "share_of_atoms": 0.404, "formation_energy_eV_per_atom": -0.315, "structure_is_by_analogy": true}, {"formula": "Pd17Se15", "space_group": "Pm-3m", "share_of_atoms": 0.305, "formation_energy_eV_per_atom": -0.375, "structure_is_from": "the Materials Project"}, {"formula": "Pd20Sb7", "space_group": "R-3", "share_of_atoms": 0.291, "formation_energy_eV_per_atom": -0.439, "structure_is_from": "the Materials Project"}], "energy_above_that_mixture_meV_per_atom": 79}, "structure": {"cell": {"a": 4.146, "c": 6.866}, "sites": [["Pd", "1a", 0, 0, 0], ["Pd", "4i", 0, 0.5, 0.277], ["Sb", "1c", 0.5, 0.5, 0], ["Se", "1b", 0, 0, 0.5]], "relaxed_in": "r²SCAN", "before_relaxation": {"source": "a calculated one from the Alexandria database", "space_group": "P4/mmm", "cell": {"a": 4.153, "c": 7.037}, "sites": [["Pd", "1a", 0, 0, 0], ["Pd", "4i", 0, 0.5, 0.2794], ["Sb", "1c", 0.5, 0.5, 0], ["Se", "1b", 0, 0, 0.5]]}}, "notes_on_the_results": {"notes": ["No lower state came from starting with parallel spins."]}, "run_times": {"relaxation_and_ground_state": ["The learned potential PET-MAD, first guess at the structure, which DFT may not use (7 atoms): 19 s on 4 vCPUs (AMD EPYC).", "r²SCAN single point, 5 runs (7 atoms): from 7 s (72 k-points, spin-polarised) to 17 s (720 k-points) on 4 vCPUs (AMD EPYC), summing to 64 s.", "r²SCAN relaxation (7 atoms, 405 k-points, 6 steps): 21 s on 4 vCPUs (AMD EPYC).", "r²SCAN single point with band energies (7 atoms, 384 k-points, bands at 186 k-points): 21 s on 4 vCPUs (AMD EPYC).", "r²SCAN single point with density of states (7 atoms, 245 k-points, 1,960-point k-mesh for the density of states): 12 s on 4 vCPUs (AMD EPYC).", "r²SCAN+SOC single point with density of states (7 atoms, 245 k-points, 1,960-point k-mesh for the density of states): 21 s on 16 vCPUs (AMD EPYC).", "Together these used 15 vCPU-minutes."]}}